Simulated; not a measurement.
{"formula": "AlPS4", "space_group": "P-42c", "property": "point defect", "of": {"defect": "As on S's site"}, "method": {"name": "r²SCAN+rVV10 supercell at one k-point, searched from several starting structures in PBEsol, corrected for its size, and set against HSE06's band edges", "program": "VASP 6.6.1, with our DFT code for the band edges and the permittivity, and pydefect 0.10.1 for the correction", "known_error": "Twenty-four acceptors' levels were 0.26 eV from measured ones on average, and mostly too deep; formation energies were 0.5 eV off for Schottky and Frenkel pairs, nearly all in halides, and a like calculation of neutral oxygen vacancies was 0.8 eV off."}, "notes": ["Charges from +1 to −1 were calculated, in a supercell of 48 atoms whose images lie 11.4 Å apart. There, at one mean-value k-point, away from Γ, VASP relaxed eight defect structures with PBEsol, and then, with r²SCAN+rVV10, the best at each charge that the defect held. A relaxation stops, often at its first step in the second functional, once it is predicted to gain under 4 meV more in the first or 8 meV in the second, and that gain is counted. One that runs out of steps may have up to 50 meV left. The size correction (after Kumagai and Oba) uses a static permittivity of 4.8 to 5.8 by axis.", "The remaining notes are on the crystal's structure and ground state.", "The gap in r²SCAN+rVV10 is typically 20 to 30% too narrow, by our tests."], "caution": "Some of these results are doubtful; see the notes after them.", "structure": {"cell": {"a": 5.678, "c": 8.967}, "sites": [["Al", "2a", 0, 0, 0.25], ["P", "2b", 0.5, 0, 0.25], ["S", "8n", 0.2042, 0.2764, 0.6235]], "relaxed_in": "r²SCAN+rVV10", "starting_structure": "a calculated one from the Materials Project"}, "values": {"host_band_gap_eV": 3.73, "stable_charges": [1, 0, -1], "transition_levels": [{"charges": "+1/0", "above_valence_band_eV": 0.92, "below_conduction_band_eV": 2.8}, {"charges": "0/-1", "above_valence_band_eV": 2.13, "below_conduction_band_eV": 1.59}], "formation_energy_with_fermi_level_at_valence_band_top_eV": {"+1": 0.98, "0": 1.9, "-1": 4.03}, "formation_energy_with_fermi_level_in_mid_gap_eV": 1.9, "growth_for_these_energies": {"favours_the_defect": "most", "chemical_potentials_from_elements_at_0_K_eV": {"As": -0.1, "S": -0.24}, "in_equilibrium_with": ["solid Al₂S₃ from the Materials Project", "solid Al₄(P₂S₆)₃ from the Materials Project", "solid AsPS₄ (structure by analogy)"]}, "unpaired_electrons": {"+1": 0, "0": 1, "-1": 0}, "capture_of_a_carrier": {"charge_before": -1, "captures": "hole", "zero_phonon_line_eV": 2.13, "relaxation_energy_eV": 0.36, "mean_phonon_energy_meV": 48, "huang_rhys_factor": 7.6, "classical_barrier_to_nonradiative_capture_eV": 2.14, "emission_peak_if_radiative_eV": 1.77, "emission_width_at_300_K_eV": 0.36}}, "ground_state": {"method": "r²SCAN+rVV10", "program": "our DFT code", "energy_above_hull_meV_per_atom": 0, "magnetic_order": "none"}, "notes_on_the_results": {"notes": ["Aligned by the mean electrostatic potential, HSE06's valence-band top lies 0.45 eV below r²SCAN+rVV10's, and its conduction-band bottom 0.34 eV above r²SCAN+rVV10's, whose gap is 2.94 eV with the supercell's settings. Unless it is said below, a deep level stays put while those edges move, so its depth changes by that edge's shift.", "At a charge of −1, it has 1 P at 2.22 Å and 1 Al at 2.37 Å, where S had 1 P at 2.06 Å and 1 Al at 2.26 Å, and lies 0.3 Å off the site. At a charge of 0, with one unpaired electron and 70% of the atoms' spin on one As, it has 1 P at 2.29 Å and 1 Al at 2.44 Å, where S had 1 P at 2.06 Å and 1 Al at 2.26 Å, and lies 0.3 Å off the site. At a charge of +1, it has 1 S at 2.35 Å, 1 P at 2.38 Å and 1 Al at 2.55 Å, where S had 1 P at 2.06 Å and 1 Al at 2.26 Å, and lies 1.0 Å off the site, and one S atom has moved 0.8 Å towards the defect's site.", "At a charge of −1 the defect can capture a hole from the valence-band top, which frees 2.13 eV. The atoms then move, by 3.4 amu^½ Å in mass-weighted distance, and give 0.36 eV to phonons, so the emission peaks at 1.77 eV. Of that relaxation, 0.11 eV is the correction for the cell's size, mostly for the ions' polarisation beyond it. The motion and its forces are only those within the cell. By the forces that set off that motion, the phonons' mean energy is 48 meV, and so the Huang–Rhys factor is 7.6. That makes the band 0.31 eV wide at half its height in the cold, and 0.36 eV at 300 K. The two states' parabolas cross 2.1 eV up, which is the classical barrier to capture without light. Any error in HSE06's gap passes into these energies. Stiff modes rule the phonons' mean energy, so the Huang–Rhys factor is a lower bound. In our tests in GaN, this method's emission peaks were 0.15 to 0.9 eV too low.", "Only the nearest neighbours are listed, so longer bonds may be left out. HSE06 often makes so wide a gap too narrow, by a few tenths of an eV or, in the widest, by over 2 eV, so levels may lie further from one edge or both than is given, and one just inside the true gap may be missed. The edges' error also passes into the formation energies of charged states, and of those with a shallow or localised carrier."]}, "run_times": {"this_property": ["Our DFT code, r²SCAN single point, 2 runs (12 atoms): 7 s (36 k-points) and 13 s (150 k-points) on 4 vCPUs (AMD EPYC).", "Our DFT code, r²SCAN single point with band energies, 4 runs (12 atoms): from 8 s (64 k-points, bands at 4 k-points) to 15 s (36 k-points, bands at 44 k-points) on 4 vCPUs (AMD EPYC), summing to 43 s.", "Our DFT code, HSE06 single point with band energies (12 atoms, 32 k-points, bands at 2 k-points): 41 s on 16 vCPUs (AMD EPYC).", "Our DFT code, r²SCAN DFPT Γ-point phonons, permittivity and Born charges with their ground state (12 atoms, 36 k-points, further k-points of its own for the field's response): 16 s on 16 vCPUs (AMD EPYC).", "pydefect, finite-size charge corrections, 8 runs: 2 to 4 s each on 4 vCPUs, summing to 25 s.", "Its runs, timed or not, include those on the perfect crystal, and any on an element, but not those behind its hull of competing phases."]}}